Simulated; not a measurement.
{"formula": "Sr2ScAlS5", "space_group": "Cmc2_1", "property": "core-level binding energy in X-ray photoemission", "of": {"line": "Al 2p3/2"}, "method": {"name": "HSE06 without the valence electrons' spin–orbit coupling, with a core electron taken out of one atom in a supercell of 54 atoms, and the valence electrons relaxed (ΔSCF)", "program": "dft", "known_error": "In our tests without moments, this calculation in HSE06 missed 25 measured lines of B to Ti by 0.45 eV on average, mostly on the low side."}, "notes": ["The hole leaves the supercell charged. The DFT code adds 0.37 eV for its periodic images, with the electrons' permittivity of 4.9 to 5.3 that it gives in r²SCAN.", "Counted from the valence band's top, an energy tells as much of that top as of the atom's charge, and a spectrum that is counted from the Fermi level would lie higher.", "The energies are the calculation's own, with no measured line to set their scale. In the supercell, the DFT code's search for a lower state of the electrons was off. Satellites, vibrations and surfaces are left out.", "The remaining notes are on the crystal's structure and ground state.", "The gap in r²SCAN is typically 20 to 30% too narrow, by our tests."], "values": {"binding_energy_from_the_valence_band_top_eV": 72.64, "counted_from": "the valence band's top"}, "structure": {"cell": {"a": 3.864, "b": 17.317, "c": 12.316}, "sites": [["Sr", "4a", 0, 0.1164, 0], ["Sr", "4a", 0, 0.1298, 0.3616], ["Sc", "4a", 0, 0.2101, 0.6544], ["Al", "4a", 0, 0.4393, 0.2479], ["S", "4a", 0, 0.0495, 0.647], ["S", "4a", 0, 0.2919, 0.0176], ["S", "4a", 0, 0.3132, 0.3019], ["S", "4a", 0, 0.3516, 0.6769], ["S", "4a", 0, 0.5007, 0.4039]], "relaxed_in": "r²SCAN", "starting_structure": "a calculated one from the Alexandria database"}, "ground_state": {"method": "r²SCAN", "program": "dft", "energy_above_hull_meV_per_atom": 12, "magnetic_order": "none"}, "notes_on_the_results": {"notes": ["The same calculation in plain r²SCAN gives 74.54 eV. Part of that difference is the core's own, and alike in all of the element's crystals."]}, "run_times": {"this_property": ["HSE06 single point (18 atoms, 12 k-points): 17 s on 16 vCPUs (AMD EPYC).", "r²SCAN DFPT permittivity and Born charges with their ground state (18 atoms, 81 k-points, further k-points of its own for the field's response): 21 s on 16 vCPUs (AMD EPYC).", "pydefect, image-charge correction: 2 s on 4 vCPUs (AMD EPYC).", "HSE06 ΔSCF core-level binding energy from a ground state and a spin-polarised core-hole run (54 atoms, 4 k-points): 8.8 min on 32 vCPUs (Intel Xeon).", "r²SCAN single point (18 atoms, 12 k-points): 10 s on 4 vCPUs (AMD EPYC).", "r²SCAN ΔSCF core-level binding energy from a ground state and a spin-polarised core-hole run (54 atoms, 4 k-points): 62 s on 16 vCPUs (Intel Xeon).", "Together these used 5.1 vCPU-hours."]}}